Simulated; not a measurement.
{"formula": "Mn4CoRu", "space_group": "Cmmm", "property": "electric field gradients and quadrupole couplings", "method": {"name": "r²SCAN", "program": "dft", "known_error": "In our tests on 74 crystals, none a known magnet or with a U, 83 quadrupole couplings lay typically 10% from the measured ones, but small ones can be far off, and in four salts with nearly degenerate d orbitals Fe's Mössbauer splittings were mostly 1.6 to 3 times too large."}, "notes": ["The gradients are for atoms at rest. Vzz is the tensor's principal value of largest size. A coupling is the size of eQVzz/h, for the isotope's tabulated quadrupole moment Q (Stone, IAEA, INDC(NDS)-0833, 2021). A site's number counts its element's sites in the structure's order.", "The gradients are those of the magnetic state, whose order, uneven filling of the orbitals or slight distortion can give a site a gradient or an asymmetry that the structure's symmetry forbids. Where it makes a site's atoms differ, the largest is given. An NQR line leaves out the hyperfine field of that order, which would split it.", "The remaining notes are on the crystal's structure and ground state.", "r²SCAN puts the magnetic metals Cr, Fe and Co too low in energy beside many of their compounds, so one that has been made can seem unstable, most of all where that element is among its competing phases.", "r²SCAN can give a metal moments that are too large, or that the real one lacks, and can choose the wrong order.", "r²SCAN's large moments on Mn made several metals' volumes over 5% too large in our tests."], "caution": "Some of these results are doubtful; see the notes after them.", "structure": {"cell": {"a": 3.842, "b": 11.18, "c": 3.688}, "sites": [["Mn", "4i", 0, 0.3387, 0], ["Mn", "4j", 0, 0.1588, 0.5], ["Co", "2a", 0, 0, 0], ["Ru", "2c", 0.5, 0, 0.5]], "relaxed_in": "r²SCAN", "starting_structure": "a calculated one from the Alexandria database"}, "values": {"sites": {"Mn1": {"Vzz_1e21_V_per_m2": 1.75, "asymmetry": 0.99, "isotope": "55Mn", "quadrupole_coupling_size_MHz": 14.0, "highest_NQR_line_MHz": 3.71}, "Mn2": {"Vzz_1e21_V_per_m2": 1.0, "asymmetry": 0.09, "isotope": "55Mn", "quadrupole_coupling_size_MHz": 8.01, "highest_NQR_line_MHz": 2.4}, "Co": {"Vzz_1e21_V_per_m2": -2.31, "asymmetry": 0.54, "Vzz_axis": "along a", "isotope": "59Co", "quadrupole_coupling_size_MHz": 23.5, "highest_NQR_line_MHz": 4.88}, "Ru": {"Vzz_1e21_V_per_m2": 1.67, "asymmetry": 0.74, "isotope": "101Ru", "quadrupole_coupling_size_MHz": 18.6, "highest_NQR_line_MHz": 5.13}}}, "ground_state": {"method": "r²SCAN", "program": "dft", "energy_above_hull_meV_per_atom": 80, "magnetic_order": "ferrimagnetic"}, "notes_on_the_results": {"notes": ["By Löwdin's projections, Co's d orbitals hold 7.80 electrons, and dxy + dx²−y² − (dxz + dyz)/2 − dz² is −0.03, with z along the axis of Vzz. These counts move charge from anions to cations, so they compare only between sites with like neighbours, and to about 0.03 electron. A positive imbalance makes Vzz more positive, but uneven p orbitals, which aren't counted, often outweigh it.", "At Mn1, Mn2 and Ru, a coarser mesh of k-points may change the gradient by up to a quarter, or by 0.04 × 10²¹ V/m² where it is small.", "Where the asymmetry is near 1, Vzz's sign and axis say little.", "The remaining notes are on the crystal's structure and ground state.", "The crystal's relaxation moved far from the starting structure.", "The crystal's relaxation began in space group P2/m with 6 atoms in the primitive cell, and ended within 0.03 Å of the higher symmetry of space group Cmmm."]}, "run_times": {"this_property": ["r²SCAN single point with electric field gradients, 2 runs (6 atoms, spin-polarised): 1.7 min (2,268 k-points) and 2.8 min (4,752 k-points) on 16 vCPUs (AMD EPYC).", "r²SCAN single point (6 atoms, 1,078 k-points, spin-polarised): 39 s on 16 vCPUs (AMD EPYC).", "Together these used 82 vCPU-minutes."]}}